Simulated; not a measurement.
{"formula": "Mg2Ag4Ga", "space_group": "P1", "property": "Bader charges", "method": {"name": "r²SCAN, with Bader's analysis of the density", "program": "our DFT code", "known_error": "In our tests on over 100 crystals, our DFT code's and VASP's mean charges of an element differed by 0.01 e in the median, and by about 0.3 e at most, in perchlorates, where our DFT code's match a calculation with all the electrons."}, "notes": ["Sites are numbered by element in the order of the structure's list, and are given only where an element's atoms differ by 0.05 e or more.", "A Bader charge is not an oxidation state: in a salt it's usually smaller, and in an alloy it also counts how the atoms share the space.", "Our own script averages the atoms' charges, and gives any maximum of the density on a bond between two like atoms of a non-metal or metalloid to those atoms.", "Electrons between the atoms, as in an electride, count as an atom's unless the density has a maximum there."], "structure": {"cell": {"a": 5.827, "b": 7.071, "c": 7.12, "alpha": 118.76, "beta": 89.15, "gamma": 103.21}, "sites": [["Mg", "1a", 0, 0, 0], ["Mg", "1a", 0.0553, 0.1267, 0.4853], ["Mg", "1a", 0.1829, 0.6745, 0.1319], ["Mg", "1a", 0.5571, 0.1197, 0.4658], ["Ag", "1a", 0.2367, 0.8174, 0.5827], ["Ag", "1a", 0.3532, 0.3981, 0.3125], ["Ag", "1a", 0.3358, 0.2761, 0.8724], ["Ag", "1a", 0.4947, 0.0024, 0.0257], ["Ag", "1a", 0.7294, 0.8079, 0.5697], ["Ag", "1a", 0.6955, 0.7063, 0.1301], ["Ag", "1a", 0.8199, 0.2658, 0.883], ["Ag", "1a", 0.918, 0.5455, 0.7165], ["Ga", "1a", 0.4348, 0.5745, 0.741], ["Ga", "1a", 0.8546, 0.411, 0.3014]], "relaxed_in": "r²SCAN", "starting_structure": "a calculated one from the Alexandria database"}, "values": {"mean_charges_e": {"Mg": 1.52, "Ag": -0.73, "Ga": -0.11}, "charges_of_unlike_sites_e": {"Mg1": 1.54, "Mg2": 1.48, "Mg3": 1.54, "Mg4": 1.52, "Ag1": -0.79, "Ag2": -0.67, "Ag3": -0.7, "Ag4": -0.76, "Ag5": -0.48, "Ag6": -0.95, "Ag7": -0.69, "Ag8": -0.81, "Ga1": -0.03, "Ga2": -0.2}, "mean_basin_volumes_Å3": {"Mg": 6.8, "Ag": 23.1, "Ga": 18.6}}, "ground_state": {"method": "r²SCAN", "program": "our DFT code", "energy_above_hull_meV_per_atom": 45, "magnetic_order": "none"}, "run_times": {"this_property": ["Our DFT code, r²SCAN single point with Bader charges (14 atoms, 378 k-points): 99 s on 16 vCPUs (Intel Xeon)."]}}